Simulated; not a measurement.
{"step": "Zr(CH3O)(MeCp)2(CH3)* + H* → Zr(CH3O)(MeCp)2* + CH4*", "abbreviations": {"MeCp": "methylcyclopentadienyl, C6H7"}, "face": "D0₂₃-ZrAl₃(110)", "about": "Part of a network of reactions for the thermal atomic layer deposition of ZrAl3 on itself. The slab was cut from the crystal at rev-vdW-DF2's lattice (a = 4.007, c = 17.296 Å), and is 8.6 Å thick, with its lowest 57% of atoms held and Al outermost. In rev-vdW-DF2 it had the lowest surface energy of 26 endings of 5 low-index faces that aren't polar, each in its smallest cell, at chemical potentials midway between those of the film's equilibria with its two neighbouring solids. In rev-vdW-DF2's tests of this slab with Cl, CO and an adatom, a finer k-mesh than the energies' moved an energy of adsorption by up to 0.03 eV (1.9%), a wider cell (where the site was the same) by 0.01 eV (0.7%), and more held layers by 0.05 eV (3.6%), where the percentages are of those energies' mean size. The film is taken to be this form of the crystal, though it may grow in another, or be amorphous.", "method": "Plane-wave PAW DFT in our DFT code. rev-vdW-DF2 made the structures and vibrations, from starts that learned potentials proposed, and r²SCAN+rVV10, optB88-vdW and RPBE are single points on those structures. optB88-vdW is close kin to rev-vdW-DF2, so their agreement shows little, and RPBE has no dispersion, so it binds large fragments too weakly. A star marks what is adsorbed. Each fragment is alone in its cell on a clean face, where a film that grows is crowded and rough. Energies are electronic, with no zero-point energy unless they say so. The slab is Al110Zr30, with its lowest 80 atoms held, in a cell of 2.45 nm² by 30 Å, with a dipole correction. Its k-mesh is 2×2 shifted for structures and 2×2 shifted for energies, which are extrapolated from a Gaussian smearing of 0.2 eV. Each energy had a search for lower electronic states. rev-vdW-DF2's also tested for a magnet, and the other methods have spin only where it found one. Wavenumbers are with the slab held still, so by the reduced mass the stretch of a bond to one of its atoms is too low, by up to about half where that atom is much the lighter. Reactants and products are each at their lowest found, and apart, from runs that aren't among those timed here. For a metal complex that any cycle doses, a whole silane, H2, O2, O3 and N2O, that is only among the forms in which it lands from the gas. Atoms count as bonded within 1.22 times the sum of their covalent radii plus 0.1 Å, and hollows of different stacking aren't told apart.", "search": "The learned potential PET-MAD began 18 scans and 40 guesses with the bonds half made, and refined the lowest, which it also tried at 24 other places. Another learned potential climbed from 32 copies of the lowest tops. DFT tried 4 of the lowest paths, and a lower one may exist. Moves between sites and conformers are taken to be faster than the step. One calculator jumped between all these structures, which is the likely cause of any warning on its trajectory's energy.", "known_errors": ["Against 15 barriers of small molecules on Ru, Rh, Ir and NiAl, derived from measurements (three are those of functionals that match molecular beams, one of them RPBE), the mean absolute error was 0.41 eV (46% of the mean size) in rev-vdW-DF2, 0.50 (55%) in r²SCAN+rVV10, 0.35 (39%) in optB88-vdW and 0.16 (18%) in RPBE. On average rev-vdW-DF2 put the 7 from the gas 0.56 eV (77%) too low, the 5 splittings on the surface 0.29 eV (31%) too low and the 3 recombinations 0.28 eV (22%) too high. In rev-vdW-DF2, 29 differences between them of over 0.2 eV (0.87 on average) were 58% off, and 86% had the right sign. So rev-vdW-DF2 missed our pass mark (0.2 eV and 25%, with differences under 50% off and 85% right in sign). RPBE met it. Trends between faces are barely tested. No measured case had a halogen, a precursor or a large ligand, or was on Mo or a silicide.", "In all 26 whole reactions that were checked against tabulated enthalpies (of metal halides, carbonyls and RuO₄), all four methods put the way from the gaseous precursor to the film too far uphill, by a mean 1.6 to 1.9 eV a molecule (47% to 57% of the mean size). Their spread doesn't show this error, and how it's shared among the steps is unknown.", "A random 162 steps were searched again on PET-MAD alone, about three times as hard and from another seed. In rev-vdW-DF2 its top was over 0.1 eV lower (about 14% of a typical barrier) in 24, and that much higher in 11. Only 10 of the lower ones were converged saddles that lead to the products, and those were at most 0.5 eV lower.", "As a test of the program alone, VASP made r²SCAN+rVV10 single points on the same structures for 1099 steps of smaller fragments without spin. Its barriers differed from our DFT code's by a mean 0.004 eV (0.6% of their mean size), and by at most 0.03."], "outcome": "The top is a saddle that was converged on DFT's forces, with a negative curvature along its mode. DFT relaxations from its two sides gave the structures before and after it. Those could stop at 0.05 eV/Å, so either may be a shelf and no true minimum.", "top_above_the_reactants_eV": {"rev-vdW-DF2": 0.66, "r²SCAN+rVV10": 0.71, "optB88-vdW": 0.71, "RPBE": 0.85, "range": "0.19 eV, 26% of their mean size (0.05 eV without RPBE)"}, "reaction_energy_eV": {"rev-vdW-DF2": -0.85, "r²SCAN+rVV10": -0.77, "optB88-vdW": -0.81, "RPBE": -1.03, "range": "0.26 eV, 30% of their mean size (0.08 eV without RPBE)", "signs": "agree"}, "rates": {"about": "By transition-state theory, at kT/h over the highest in free energy of the top and the two sides, with no tunnelling, diffusion or count of equivalent paths. Where two fragments meet, a constant is per site, and is to be multiplied by both coverages. The adsorbate's atoms vibrate harmonically on a rigid slab, with imaginary modes and those under 50 cm⁻¹ raised to that, which understates the entropy of what is loosely bound.", "°C": [200, 300, 400], "forward": {"rev-vdW-DF2_zero_point_change_to_the_top_eV": 0.06, "rev-vdW-DF2_prefactor_over_the_top_at_300_°C_per_s": "1.0e+12", "log10_rate_constant_per_s": {"rev-vdW-DF2": [4.4, 5.7, 6.6], "r²SCAN+rVV10": [3.9, 5.3, 6.3], "optB88-vdW": [3.8, 5.2, 6.2], "RPBE": [2.4, 4.0, 5.2], "range": [2.0, 1.7, 1.4], "range_without_RPBE": [0.6, 0.5, 0.4]}}, "backward": {"rev-vdW-DF2_zero_point_change_to_the_top_eV": -0.03, "rev-vdW-DF2_prefactor_over_the_top_at_300_°C_per_s": "3.4e+08", "log10_rate_constant_per_s": {"rev-vdW-DF2": [-7.1, -4.5, -2.6], "r²SCAN+rVV10": [-6.8, -4.2, -2.4], "optB88-vdW": [-7.2, -4.6, -2.7], "RPBE": [-11.0, -7.7, -5.4], "range": [4.2, 3.5, 3.0], "range_without_RPBE": [0.4, 0.4, 0.3]}}}, "in_rev-vdW-DF2": {"apart": {"Zr(CH3O)(MeCp)2(CH3)*": "O to 1 Al", "H*": "H to 2 Al", "Zr(CH3O)(MeCp)2*": "Zr to 2 Al; O to 1 Al", "CH4*": "no bond to the slab"}, "along_the_path": {"before": {"eV_against_the_top_on_the_structures_mesh": -0.74, "parting_Zr1–C2_Å": 2.33, "forming_C2–H37_Å": 2.47, "bonded": "O to 1 Al; H to 1 Al"}, "top": {"eV_against_the_top_on_the_structures_mesh": 0.0, "parting_Zr1–C2_Å": 2.51, "forming_C2–H37_Å": 1.44, "bonded": "Zr to 1 Al; O to 1 Al; H to 1 Al"}, "after": {"eV_against_the_top_on_the_structures_mesh": -1.53, "parting_Zr1–C2_Å": 7.37, "forming_C2–H37_Å": 1.1, "bonded": "Zr to 2 Al; O to 1 Al"}}, "at_the_top": {"bonds_to_the_slab_Å": {"Zr1–Al(s)": [3.33], "O36–Al(s)": [1.87], "H37–Al(s)": [1.95]}, "own_bonds_Å": {"Zr1–C2": 2.51, "Zr1–C10": 2.62, "C6–C10": 1.49, "Zr1–C11": 2.52, "C10–C11": 1.42, "Zr1–C13": 2.47, "C11–C13": 1.43, "Zr1–C15": 2.51, "C13–C15": 1.41, "Zr1–C17": 2.56, "C10–C17": 1.42, "C15–C17": 1.42, "Zr1–C23": 2.62, "C19–C23": 1.5, "Zr1–C24": 2.55, "C23–C24": 1.42, "Zr1–C26": 2.52, "C24–C26": 1.43, "Zr1–C28": 2.57, "C26–C28": 1.42, "Zr1–C30": 2.58, "C23–C30": 1.43, "C28–C30": 1.41, "Zr1–O36": 2.28, "C32–O36": 1.44, "Zr1–H37": 1.98}, "bader_charge_e": -0.6, "bader_charges_e": {"Zr1": 1.92, "C2": -0.28, "C6": 0.03, "C10": -0.08, "C11": -0.17, "C13": -0.17, "C15": -0.13, "C17": -0.17, "C19": 0.04, "C23": -0.1, "C24": -0.15, "C26": -0.17, "C28": -0.12, "C30": -0.17, "C32": 0.46, "O36": -1.33}, "work_function_eV": {"clean": 4.21, "with_it": 3.48}, "largest_move_of_a_slab_atom_Å": 0.2, "wavenumbers_cm-1": "990i 34 39 44 47 62 74 81 137 148 163 174 187 188 212 223 239 249 255 261 270 272 288 309 321 325 328 334 349 381 412 469 512 592 596 600 609 632 637 775 783 787 794 809 827 837 838 847 896 900 925 927 964 965 974 981 1009 1016 1021 1027 1039 1043 1061 1065 1128 1144 1167 1221 1225 1230 1239 1345 1351 1358 1366 1381 1388 1392 1399 1406 1412 1412 1421 1435 1436 1444 1448 1453 1485 1486 1548 2885 2914 2920 2939 2949 2977 2988 2990 3005 3021 3025 3029 3083 3104 3115 3119 3128 3147 3150 3164", "structure_Å": "Zr1 0.00 0.00 3.30; C2 -2.45 0.28 2.82; H3 -2.66 0.19 3.90; H4 -2.92 -0.54 2.27; H5 -2.90 1.22 2.48; C6 2.65 2.59 3.06; H7 2.70 2.22 2.02; H8 3.53 2.23 3.60; H9 2.71 3.69 3.01; C10 1.37 2.19 3.72; C11 1.23 1.47 4.93; H12 2.04 1.06 5.53; C13 -0.16 1.45 5.29; H14 -0.58 1.04 6.20; C15 -0.87 2.14 4.28; H16 -1.93 2.35 4.27; C17 0.07 2.56 3.28; H18 -0.16 3.13 2.39; C19 -2.73 -2.15 4.74; H20 -3.02 -1.38 5.48; H21 -3.41 -2.08 3.89; H22 -2.89 -3.13 5.22; C23 -1.29 -2.03 4.34; C24 -0.21 -1.69 5.19; H25 -0.31 -1.36 6.22; C26 1.01 -1.97 4.51; H27 2.00 -1.86 4.93; C28 0.68 -2.47 3.23; H29 1.37 -2.77 2.44; C30 -0.73 -2.47 3.10; H31 -1.29 -2.80 2.23; C32 3.12 -0.49 2.70; H33 3.07 -0.12 3.74; H34 3.95 0.01 2.18; H35 3.32 -1.58 2.73; O36 1.88 -0.21 2.03; H37 -1.34 0.43 1.91; Al(s) -0.64 0.92 0.16; Al(s) 1.86 -0.53 0.19"}}, "notes": ["Zr(CH3O)(MeCp)2(CH3)* is taken as it lands from the gas, with no full bond from its Zr to the slab. A form with one may be much lower, and may be the one in which it lands on another face.", "Whatever has over nine atoms other than H is in a wider cell than the rest. Each energy is taken against its own cell's clean slab."], "run_times": ["a search for a fragment's poses with the learned potential PET-MAD (176 atoms): 2,183 s on 16 vCPUs (Intel Xeon).", "a search for a step's saddles with the learned potential PET-MAD (177 atoms): 4,461 s on 16 vCPUs (AMD EPYC).", "rev-vdW-DF2 search for a saddle and its ends in our DFT code, with the learned potential PET-MAD choosing the steps, 2 runs (177 atoms): 2,448 to 2,929 s each on 16 vCPUs (AMD EPYC, Intel Xeon).", "rev-vdW-DF2 relaxation of a slab in our DFT code (140 atoms): 65 s on 16 vCPUs (AMD EPYC).", "rev-vdW-DF2 single point on a slab in our DFT code, with a search for lower electronic states, 3 runs (140 to 177 atoms): 97 to 773 s each on 16 vCPUs (AMD EPYC, Intel Xeon).", "r²SCAN+rVV10 single point on a slab in our DFT code, with a search for lower electronic states, 2 runs (140 to 177 atoms): 175 to 454 s each on 16 vCPUs (AMD EPYC, Intel Xeon).", "optB88-vdW single point on a slab in our DFT code, with a search for lower electronic states, 2 runs (140 to 177 atoms): 56 to 69 s each on 16 vCPUs (AMD EPYC).", "RPBE single point on a slab in our DFT code, with a search for lower electronic states, 2 runs (140 to 177 atoms): 41 to 52 s each on 16 vCPUs (AMD EPYC).", "searches for saddles and their ends with a learned potential, and not DFT (177 atoms): 13 s on one shared H100.", "rev-vdW-DF2 force constants of an adsorbate by finite differences in our DFT code, 7 runs (177 atoms): 1,072 to 3,723 s each on 16 vCPUs (AMD EPYC, Intel Xeon)."]}